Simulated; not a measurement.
{"formula": "LaPdCuAl2", "space_group": "P4/nmm", "property": "electric field gradients and quadrupole couplings", "method": {"name": "r²SCAN", "program": "our DFT code", "known_error": "In our tests on 74 crystals, 83 quadrupole couplings of various elements lay typically 10% from the measured ones, and within 25% four times in five, though small ones can be far off."}, "notes": ["The gradients are for atoms at rest. Vzz is the tensor's principal value of largest size. A coupling is the size of eQVzz/h, for the isotope's tabulated quadrupole moment Q (Stone, IAEA, INDC(NDS)-0833, 2021). A site's number counts its element's sites in the structure's order.", "The gradient at Pd is what is left of large parts that cancel. In our repeats of gradients over 0.3 × 10²¹ V/m² that passed our other checks, our DFT code's and VASP's sizes differed by over a quarter at 3 of 36 sites of Pd and 12 of 55 of Pt.", "At La, Pd, Al1 and Al2, a coarser mesh of k-points may change the gradient by up to a quarter, or by 0.04 × 10²¹ V/m² where it is small."], "caution": "Some of these results are doubtful; see the notes after them.", "values": {"sites": {"La": {"Vzz_1e21_V_per_m2": 3.42, "asymmetry": 0.0, "isotope": "139La", "quadrupole_coupling_size_MHz": 17.0, "highest_NQR_line_MHz": 3.65}, "Pd": {"Vzz_1e21_V_per_m2": 0.88, "asymmetry": 0.0, "isotope": "105Pd", "quadrupole_coupling_size_MHz": 14.1, "highest_NQR_line_MHz": 4.23}, "Cu": {"Vzz_1e21_V_per_m2": 0.76, "asymmetry": 0.0, "Vzz_axis": "along c (towards a neighbouring Al)", "isotope": "63Cu", "quadrupole_coupling_size_MHz": 4.05, "highest_NQR_line_MHz": 2.03}, "Al1": {"Vzz_1e21_V_per_m2": -1.19, "asymmetry": 0.0, "isotope": "27Al", "quadrupole_coupling_size_MHz": 4.21, "highest_NQR_line_MHz": 1.26}, "Al2": {"Vzz_1e21_V_per_m2": -0.47, "asymmetry": 0.0, "isotope": "27Al", "quadrupole_coupling_size_MHz": 1.66, "highest_NQR_line_MHz": 0.499}}}, "structure": {"origin_choice": 2, "cell": {"a": 4.294, "c": 10.373}, "sites": [["La", "2c", 0.25, 0.25, 0.2554], ["Pd", "2a", 0.75, 0.25, 0], ["Cu", "2c", 0.25, 0.25, 0.6296], ["Al", "2b", 0.75, 0.25, 0.5], ["Al", "2c", 0.25, 0.25, 0.8732]], "relaxed_in": "r²SCAN", "starting_structure": "a calculated one from the Open Quantum Materials Database"}, "ground_state": {"method": "r²SCAN", "program": "our DFT code", "energy_above_hull_meV_per_atom": 38, "magnetic_order": "none"}, "notes_on_the_results": {"notes": ["At Cu, a coarser mesh of k-points changes the gradient by 8%.", "By Löwdin's projections, Cu's d orbitals hold 9.68 electrons, and dxy + dx²−y² − (dxz + dyz)/2 − dz² is −0.01, with z along the axis of Vzz. These counts move charge from anions to cations, so they compare only between sites with like neighbours, and to about 0.03 electron. A positive imbalance makes Vzz more positive, but uneven p orbitals, which aren't counted, often outweigh it."]}, "run_times": {"this_property": ["Our DFT code, r²SCAN single point with electric field gradients (10 atoms, 2,048 k-points): 17 s on 16 vCPUs (AMD EPYC).", "Our DFT code, r²SCAN single point with electric field gradients (10 atoms, 968 k-points): 24 s on 4 vCPUs (AMD EPYC).", "Our DFT code, r²SCAN single point (10 atoms, 486 k-points): 24 s on 4 vCPUs (AMD EPYC).", "Together these used 7.7 vCPU-minutes."]}}